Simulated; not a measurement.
{"formula": "Hg2Cd2ZnTe5", "space_group": "I-4m2", "property": "dielectric response", "method": {"name": "r²SCAN perturbation theory for the field, and r²SCAN+rVV10 finite displacements for the vibrations, at 0 K", "program": "dft", "known_error": "In our tests against measurements, in r²SCAN, electronic permittivities of main-group and closed-shell compounds were typically 4% too high (65 crystals), and static ones under 20 were 4% off (85, mostly measured at room temperature)."}, "notes": ["In our tests on crystals that have gaps under 1.5 eV and no Pb or Bi, the electronic permittivity was up to 40% off.", "The indices and the reflectance, at normal incidence, hold well below the gap and above the vibrations, and the polarisability is by Clausius and Mossotti's relation. A single permittivity is a mean over directions, and the single index and the reflectance follow from the mean electronic permittivity. The principal indices are listed lowest first, and the birefringence is their spread.", "Tensors have x along a and y in the plane of a and b, and a Born tensor is that of the atom at its site's listed position, with a row for each direction of the field. An element's sites are numbered in the structure's order.", "The listed frequencies are harmonic, at Γ and transverse, with each degenerate set given once. Stability away from Γ wasn't calculated.", "The static permittivity is for a cell that keeps its shape, so it leaves out any part from a piezoelectric strain.", "The remaining notes are on the crystal's structure and ground state.", "The ground state's two gaps alone don't show whether spin–orbit coupling has inverted the bands.", "With spin–orbit coupling a gap in r²SCAN+rVV10 is usually too narrow, unless the bands are inverted, so it needn't be nearer the real one than the gap without."], "caution": "Some of these results are doubtful; see the notes after them.", "values": {"static_permittivity": 14.7, "electronic_permittivity": 9.97, "ionic_permittivity": 4.74, "refractive_index": 3.16, "principal_refractive_indices": [3.102, 3.184, 3.184], "birefringence": 0.082, "reflectance_below_the_gap": 0.269, "electronic_polarisability_Å3_per_formula_unit": 59.5, "static_permittivity_tensor": [[15.3, 0, 0], [0, 15.3, 0], [0, 0, 13.5]], "electronic_permittivity_tensor": [[10.1, 0, 0], [0, 10.1, 0], [0, 0, 9.62]], "born_charges_e": [{"site": "Hg", "mean": 2.75, "tensor": [[2.85, 0, 0], [0, 2.96, 0], [0, 0, 2.46]]}, {"site": "Cd", "mean": 2.29, "tensor": [[2.24, 0, 0], [0, 2.06, 0], [0, 0, 2.56]]}, {"site": "Zn", "mean": 2.24, "tensor": [[2.32, 0, 0], [0, 2.32, 0], [0, 0, 2.08]]}, {"site": "Te1", "mean": -2.56, "tensor": [[-2.71, 0, 0], [0, -2.71, 0], [0, 0, -2.27]]}, {"site": "Te2", "mean": -2.36, "tensor": [[-2.19, 0, 0], [0, -2.48, 0], [0, 0, -2.41]]}, {"site": "Te3", "mean": -2.52, "tensor": [[-2.73, 0, 0], [0, -2.31, 0], [0, 0, -2.52]]}], "infrared_active_frequencies_cm-1": [14, 22, 31, 44, 58, 115, 116, 128, 128, 147, 148, 148, 162, 175], "permittivity_that_each_adds": [0.04, 0.58, 0.0, 0.01, 0.05, 1.76, 0.02, 0.01, 0.86, 0.16, 0.23, 0.51, 0.39, 0.13], "other_optical_frequencies_cm-1": [58, 96, 135, 162], "highest_polar_longitudinal_frequency_cm-1": 181}, "structure": {"cell": {"a": 4.536, "c": 32.356}, "sites": [["Hg", "4e", 0, 0, 0.1985], ["Cd", "4e", 0, 0, 0.4046], ["Zn", "2a", 0, 0, 0], ["Te", "2c", 0, 0.5, 0.25], ["Te", "4f", 0, 0.5, 0.0438], ["Te", "4f", 0, 0.5, 0.6467]], "relaxed_in": "r²SCAN+rVV10", "starting_structure": "a calculated one, made by putting other elements into a structure from the Materials Project or the Crystallography Open Database and relaxing it with the learned potential PET-OMat"}, "ground_state": {"method": "r²SCAN+rVV10", "program": "dft", "energy_above_hull_meV_per_atom": 11, "magnetic_order": "none"}, "notes_on_the_results": {"notes": ["The least direct gap is only 0.46 eV in r²SCAN, whose gaps are usually too narrow, so the electronic permittivity and the figures that follow from it may be too large. In our tests r²SCAN's ε∞ was 7% above measurement in GaAs, but 29% in Cu₂O, whose band edge has d states.", "Of the 4.74 that the ions add to the mean permittivity, 1.76 comes from the vibration at 115 cm⁻¹ (kinetic energy 68% Te and 31% Hg), 0.86 from that at 128 cm⁻¹ (65% Te and 25% Hg) and 0.58 from that at 22 cm⁻¹ (39% Hg, 36% Te and 21% Cd). The polar vibrations' mean frequency, weighted by what each adds and taken over inverse squares, is 58 cm⁻¹. That leaves out those under 22 cm⁻¹, which together add only 0.04.", "The lowest optical vibration's kinetic energy is 75% Hg and 23% Te, and the highest one's 70% Zn and 28% Te.", "The lowest frequency is too near zero to tell whether the crystal would distort, since for such a vibration a real one under 20 cm⁻¹ can't be told from an imaginary one.", "Spin–orbit coupling more than halves the gap in r²SCAN+rVV10, so these values, which leave it out, may be far off.", "The remaining notes are on the crystal's structure and ground state.", "In r²SCAN+rVV10, a gap as narrow as this crystal's is often half the real one, or less."]}, "run_times": {"this_property": ["r²SCAN+rVV10 finite-difference Γ-point phonons with their ground state (10 atoms, 128 k-points): 2.4 min on 16 vCPUs (AMD EPYC).", "r²SCAN DFPT permittivity and Born charges with their ground state (10 atoms, 128 k-points, further k-points of its own for the field's response): 52 s on 16 vCPUs (AMD EPYC).", "Together these used 52 vCPU-minutes."]}}